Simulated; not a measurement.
{"material": "amorphous Cu₆₄La₂₃Ti₁₃", "nominal_atomic_percent": {"Cu": 64.0, "La": 23.0, "Ti": 13.0}, "how_its_cells_were_made": "The learned potential PET-MAD-S 1.6 cooled 6 melts of about 100 atoms (starting temperature 1500 to 1600 K) at 12 to 13 K/ps, with its pressure corrected to DFT's, to 45% of their starting temperature, and then to 300 K in a few ps. VASP, in r²SCAN at one k-point, without spin, then relaxed each glass's atoms and volume at 0 K. So fast a quench leaves more disorder than a real glass has, and the composition may really crystallise or unmix.", "cell": "Number 5 of 6. One cell's values scatter about the glass's.", "atoms_in_the_cell": {"Cu": 63, "La": 23, "Ti": 13}, "structure": {"method": "A learned potential's quench, relaxed in r²SCAN by VASP.", "cubic_cell_side_angstrom": 12.188, "positions_angstrom": {"Cu": [[2.27, 1.3, 7.36], [5.31, 7.71, 6.95], [0.3, 9.41, 11.2], [0.26, 5.07, 3.66], [8.5, 9.17, 9.67], [8.09, 4.14, 3.52], [6.52, 6.07, 2.84], [11.52, 10.43, 2.34], [4.08, 2.95, 4.45], [11.91, 0.37, 6.72], [7.34, 1.65, 8.9], [8.99, 1.36, 10.76], [0.55, 5.76, 6.08], [3.47, 6.09, 7.64], [1.67, 8.94, 6.1], [1.73, 4.39, 7.81], [10.36, 5.06, 2.64], [10.6, 7.89, 10.3], [5.38, 8.07, 3.97], [8.4, 5.15, 1.28], [10.42, 2.31, 6.47], [4.76, 10.26, 0.1], [4.41, 10.7, 8.82], [2.84, 1.61, 2.74], [0.61, 0.01, 11.18], [6.1, 11.98, 7.38], [5.87, 3.42, 8.38], [6.75, 6.58, 0.35], [4.42, 10.27, 2.84], [2.77, 9.14, 10.71], [8.36, 6.93, 10.73], [11.07, 0.41, 9.44], [4.51, 0.48, 1.06], [2.92, 6.56, 10.15], [9.64, 6.14, 8.77], [7.44, 8.99, 12.07], [6.85, 1.51, 0.44], [7.24, 1.62, 3.13], [0.73, 8.59, 1.45], [6.83, 11.86, 4.95], [6.64, 9.64, 7.95], [1.5, 6.42, 2.0], [4.88, 0.57, 3.61], [3.26, 8.48, 8.15], [10.97, 10.07, 9.27], [2.35, 8.94, 3.5], [9.32, 9.39, 2.88], [3.54, 11.99, 10.82], [9.86, 8.45, 7.69], [3.89, 3.42, 6.89], [2.32, 4.06, 2.52], [4.96, 5.43, 11.25], [7.63, 7.26, 7.96], [11.98, 0.54, 1.45], [0.26, 2.53, 2.62], [8.78, 6.76, 3.43], [5.69, 5.79, 8.68], [7.88, 4.72, 7.98], [11.5, 4.7, 8.08], [11.51, 10.07, 6.6], [10.51, 3.05, 4.1], [4.31, 1.06, 5.96], [7.2, 8.26, 2.21]], "La": [[10.1, 7.51, 0.9], [10.03, 0.1, 4.13], [5.49, 8.16, 10.12], [9.85, 5.35, 5.79], [5.27, 3.61, 1.91], [9.07, 11.6, 7.64], [10.11, 10.94, 11.98], [2.1, 11.0, 1.06], [9.6, 2.45, 1.32], [3.03, 6.34, 4.73], [4.13, 7.64, 1.26], [0.5, 7.42, 8.44], [7.01, 11.14, 2.0], [1.49, 11.02, 8.61], [7.36, 4.03, 10.88], [1.27, 2.96, 5.26], [6.62, 11.66, 10.52], [7.28, 2.27, 5.93], [11.76, 8.08, 4.27], [7.84, 8.83, 5.37], [1.4, 11.72, 4.45], [4.3, 10.23, 5.79], [5.99, 5.28, 5.68]], "Ti": [[11.54, 2.3, 11.13], [10.55, 5.09, 10.93], [2.78, 4.69, 12.14], [2.11, 1.91, 10.08], [0.83, 6.88, 11.63], [1.82, 2.16, 0.52], [0.17, 4.56, 0.87], [4.49, 1.32, 8.59], [3.69, 4.16, 9.39], [0.86, 4.36, 10.35], [4.45, 2.25, 11.34], [0.1, 2.34, 8.38], [9.72, 3.0, 8.87]]}}, "density": {"method": "The volume that VASP's r²SCAN gave after the learned potential's quench.", "known_error": "Against 31 measured amorphous metals it was 3% high on average, and its root-mean-square error in a change was 9%.", "g_per_cm3": 7.17}, "resistivity": {"method": "Calculated by the Kubo–Greenwood formula, in r²SCAN without spin, by our plane-wave PAW DFT code, at 500 eV on a shifted 3×3×3 mesh. The formula's delta function is broadened to a half-width of 0.1 eV at 1/e of its height. The conductivity is averaged over the axes. The structure is VASP's relaxed one, with no thermal motion, so the temperature enters only by the Fermi function. Spin–orbit coupling, localisation beyond the cell, and a real sample's impurities, voids and surfaces are left out.", "known_error": "It narrowly missed our bar on 93 measured amorphous metals with under 40% of Mn, Fe and Co. It was about 10% low on average, and the root-mean-square error of the logarithm was 26% (32% among films), against 53% for one constant. By a split made afterwards, the 71 that are based on transition metals give 21% against 28%, with 83% of clearly different pairs in the right order, where our bar is 85%. All ten that measure over 300 µΩ cm came out at 0.4 to 0.7 of that. Only one of the 93 held nitrogen, and none was a boride or phosphide of an early transition metal.", "at_300_k_microohm_cm": 162.0, "at_other_broadenings_microohm_cm": {"0.05 eV": 169.0, "0.2 eV": 156.0, "0.4 eV": 156.0}, "notes_on_the_results": {"cautions": ["Among the checked alloys that were calculated at 100 to 200 µΩ cm, one constant did as well as this method (22%), so a small difference from another such alloy may not be real."]}}, "density_of_states": {"method": "Our sums over the same levels, in r²SCAN without spin, by our plane-wave PAW DFT code, each broadened by exp(−x²/s²) with s = 0.15 eV, and counting both spins.", "known_error": "It wasn't checked against measurements. A measured Sommerfeld coefficient is larger than the bare one, by the electrons' coupling to vibrations and spins.", "at_the_fermi_level_per_ev_and_atom": 0.69}, "run_times": ["r²SCAN ground state and Kubo–Greenwood sums in our DFT code (99 atoms): 453 s on 16 vCPUs (AMD EPYC)."]}